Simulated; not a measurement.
{"formula": "Na3Gd(BO3)2", "space_group": "P2_1/c", "property": "lattice thermal conductivity", "of": {"temperature_K": 300}, "method": {"name": "the phonons' Boltzmann equation with three-phonon, four-phonon and isotope scattering but none by spins, and wave-like tunnelling between branches, on forces from r²SCAN", "program": "The DFT code, phono3py 4.13 and FourPhonon 1.3, with our own scripts for the force constants", "known_error": "In our tests near 300 K, some in PBEsol, crystals that were too anharmonic for this method or had imaginary modes came out at 0.3 to 4 times the measured value."}, "notes": ["The forces are those of the ferromagnetic state that was calculated, at 0 K. Heat that the spins carry is left out, and so is their scattering of phonons. That scattering would lower the lattice's part, above all where the spins are disordered. In our test at 300 K, MnF₂, MnO and MnTe, and NiO and Fe₂O₃ with a U, came out at 0.7 to 1.4 times their measured conductivities, but Cr₂O₃ at 3.4 times.", "An element's sites are numbered in the order in which the structure lists them.", "Wavevectors q are in the reciprocal axes of the conventional cell.", "The remaining notes are on the crystal's structure and ground state.", "The gap in r²SCAN is typically 20 to 30% too narrow, by our tests.", "r²SCAN can choose the wrong magnetic order, or give one to a crystal that really has none."], "caution": "Some of these results are doubtful; see the notes after them.", "structure": {"cell": {"a": 6.509, "b": 8.681, "c": 11.936, "beta": 122.56}, "sites": [["Na", "4e", 0.0779, 0.1846, 0.1034], ["Na", "4e", 0.0845, 0.0575, 0.3903], ["Na", "4e", 0.3284, 0.7332, 0.8453], ["Gd", "4e", 0.489, 0.6153, 0.6454], ["B", "4e", 0.0825, 0.1017, 0.8631], ["B", "4e", 0.3698, 0.5696, 0.1276], ["O", "4e", 0.1184, 0.6044, 0.629], ["O", "4e", 0.1247, 0.2165, 0.7978], ["O", "4e", 0.2511, 0.5187, 0.4157], ["O", "4e", 0.2881, 0.0788, 0.6184], ["O", "4e", 0.3213, 0.655, 0.0193], ["O", "4e", 0.4976, 0.6367, 0.2527]], "relaxed_in": "r²SCAN", "starting_structure": "a measured one from the Crystallography Open Database"}, "values": {"conductivity_W_per_m_K": null}, "ground_state": {"method": "r²SCAN", "program": "dft", "energy_above_hull_meV_per_atom": 0, "magnetic_order": "ferromagnetic", "kind_of_order_is_decided_in_this_method": false}, "notes_on_the_results": {"notes": ["The conductivity isn't settled, since the calculation gives its phonons a mean width of 8.4% of their frequencies, which is too wide for the method, whose limit is 8%. That width may be the method's error, since the crystal has stiff bonds, with phonons up to 1393 cm⁻¹, and where such bonds swing, as in a molecular ion, this method can overstate four-phonon scattering. Without four-phonon scattering, whose calculated rates are unsure once they are so high, the mean width would be 4.7%. The fitted force constants give no imaginary phonon.", "The solution itself came to 1.07 W/(m K), as a mean over directions. That and the figures below may be far off, and count as no values. In our tests, crystals that were too anharmonic mostly came out at 0.4 to 0.9 times their measured conductivities, but CuI at 4 times. The force constants were fitted to the forces in 70 randomly displaced supercells, with Born charges found by perturbation theory with PBEsol, on the crystal as relaxed in that.", "By direction, the solution came to 0.99 W/(m K) along a, 1.11 along b and 1.17 along c, and its principal values are 0.92, 1.11 and 1.17. The lowest lies along the normal to b and c.", "The heat capacity is 2.48 MJ/(m³ K). In displacements as large as classical thermal motion's, the cubic forces are 15% of the harmonic ones. The strongest bonds set that figure, which says little of a loosely held atom. Over all the modes, most of which carry little heat, the phonons' widths are on average 8.4% of their frequencies, and would be 4.7% without four-phonon scattering. Four-phonon collisions make 22% of the scattering of those that carry the heat.", "Half of the heat is carried by phonons below 42 cm⁻¹, and nine tenths below 258, in a spectrum that reaches 1393 and whose widest gap runs from 940 to 1189. Half is carried by free paths of over 6.9 nm, in modes that hold 0.41% of the heat capacity. Half is carried by phonons that are faster than 2.6 km/s, and half by those that live longer than 2.7 ps. These medians follow whichever modes still carry the heat, so more scattering can raise them.", "By frequency, in steps of 50 cm⁻¹ from zero, the shares of the heat are 59, 20, 4, 3, 4, 3 and 3%, with 5% above 350. By branch, counted from the lowest at each wavevector, the first 6 carry 22, 37, 11, 3, 2 and 1%, and the other 138 together 24%.", "These are the 8 modes with the largest shares of the heat on this mesh of 105 wavevectors, each with its number of equivalent wavevectors, its frequency, speed and lifetime, and their joint share: branch 2 at q = (0, 1/5, 0), ×2, 25 cm⁻¹, 3.2 km/s, 18 ps, 8.5%; branch 2 at q = (1/7, 0, 0), ×2, 27 cm⁻¹, 3.0 km/s, 11 ps, 5.1%; branch 2 at q = (1/7, 0, −1/3), ×2, 29 cm⁻¹, 3.0 km/s, 7.6 ps, 4.3%; branch 1 at q = (1/7, 1/5, 0), ×4, 31 cm⁻¹, 2.7 km/s, 5.3 ps, 3.5%; branch 2 at q = (0, 1/5, 1/3), ×4, 36 cm⁻¹, 2.7 km/s, 5.0 ps, 3.5%; branch 3 at q = (0, 1/5, 0), ×2, 39 cm⁻¹, 4.8 km/s, 3.3 ps, 3.5%; branch 2 at q = (1/7, 1/5, 0), ×4, 40 cm⁻¹, 3.1 km/s, 3.4 ps, 3.0%; branch 2 at q = (0, 0, 1/3), ×2, 34 cm⁻¹, 2.6 km/s, 6.9 ps, 2.9%. The modes nearest Γ also stand for the longer waves that the mesh misses, so their shares, and those of the lowest frequencies, depend on the mesh. The four-phonon rates are sampled at random, so the lifetime and share of a mode that is scattered mostly that way can be far off.", "It would be 18% higher without four-phonon scattering, the same with one isotope of each element, and the same by relaxation times. Tunnelling between modes gives 56% of it, or 0.60 W/(m K), which is left out of the shares of the heat above. Our own correction for the longest sound waves, which phono3py's mesh samples poorly, gives 9% of the conductivity. In grains of 100 nm, whose walls scatter every phonon, it is 1.01 W/(m K), or 94% as much. That includes 0.60 W/(m K) of tunnelling, which was calculated again with the walls' scattering added to the modes' widths. Of the heat in those grains, tunnelling aside, half is carried below 47 cm⁻¹ and nine tenths below 276, and the lowest three branches carry 66%. With tunnelling, the conductivity within such a grain is 0.96 W/(m K) along a, 1.03 along b and 1.12 along c. Tunnelling isn't calculated again for the mean values without four-phonon scattering and with one isotope of each element, but is held at 0.60 W/(m K).", "By the fitted force constants, the lowest optical mode at Γ is 74 cm⁻¹, with 61% of its kinetic energy on O (39% on O4 and 12% on O5) and 27% on Na (17% on Na2); and the lowest mode of the waves that double the cell, at q = (0, 0, 1/2), is 43 cm⁻¹, with 47% of its kinetic energy on Gd, 26% on O and 21% on Na. A mode can be low because its atoms are heavy, so these shares needn't show which atom is held most loosely.", "At 300 K its phonons are strongly damped. Heat then also shifts their frequencies, which is left out, and can change the value by a third or more. The widths and the four-phonon share may be too high, and the conductivity too low, since the crystal has stiff bonds, with phonons up to 1393 cm⁻¹, and where such bonds swing, as in a molecular ion, this method can overstate four-phonon scattering.", "A separate calculation of its harmonic spectrum, by frozen waves, found no imaginary mode at its own wavevectors.", "The remaining notes are on the crystal's structure and ground state.", "The magnetic order is undecided, since the lowest states are too close to rank with confidence."]}, "run_times": {"this_property": ["Drawing of randomly displaced supercells: 8 s on 4 vCPUs (Intel Xeon).", "r²SCAN single point, 74 runs (spin-polarised): from 21 s (144 atoms, 2 k-points) to 3.2 min (240 atoms, 4 k-points) on 16 vCPUs, summing to 91 min.", "PBEsol single point, 2 runs (48 atoms, spin-polarised): 27 s (24 k-points) and 30 s (72 k-points) on 16 vCPUs (Intel Xeon).", "PBEsol relaxation (48 atoms, 24 k-points, spin-polarised, 5 steps): 24 s on 16 vCPUs (Intel Xeon).", "PBEsol single point with band energies, 2 runs (48 atoms, 72 k-points, spin-polarised): 59 s (bands at 22 k-points) and 73 s (bands at 55 k-points) on 16 vCPUs (Intel Xeon).", "PBEsol DFPT permittivity and Born charges with their ground state (48 atoms, 24 k-points, further k-points of its own for the field's response, spin-polarised): 1.9 min on 16 vCPUs (Intel Xeon).", "phono3py and FourPhonon, phonon Boltzmann transport with three-phonon scattering and randomly sampled four-phonon processes, after a fit of force constants to given forces (48 atoms, 105 three-phonon q-points): 21 min on 16 vCPUs (AMD EPYC).", "Together these used 31 vCPU-hours."]}}